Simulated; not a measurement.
{"formula": "Mg2FePd9", "space_group": "P4/mmm", "property": "magnetocrystalline anisotropy and orbital moments", "method": {"name": "r²SCAN with spin–orbit coupling, in the projected form, by second variation, summed by tetrahedra", "program": "dft", "known_error": "On 20 ferromagnetic metals in our tests, given their measured structures and orders, it had the measured easy direction for 16 and the anisotropy constant within a factor of two for 10, but another order can reverse its sign. r²SCAN has no unique form for spins that can tilt. On 60 random magnets with small cells, in the DFT code but with smearing, older PAW data and coarser k-meshes, the spin–orbit part in its multicollinear form, which we trust less, differed from the projected form's by a median of 21%, and had the other sign for 6. In the projected form, second variation came within 10% of self-consistent runs for 56 of the 58 of those that had both."}, "notes": ["The anisotropy is for 0 K, and includes the dipolar energy. We haven't tested the orbital moments against measurements.", "An element's sites are numbered as they come in the structure.", "The remaining notes are on the crystal's structure and ground state.", "r²SCAN puts the magnetic metals Cr, Fe and Co too low in energy beside many of their compounds, so one that has been made can seem unstable, most of all where that element is among its competing phases.", "r²SCAN can give a metal moments that are too large, or that the real one lacks, and can choose the wrong order."], "caution": "The crystal's structure or ground state is in some doubt; see the notes after the results.", "values": {"anisotropy_constant_MJ_per_m3": -0.17, "anisotropy_energy_meV_per_magnetic_atom": -0.19, "easy_plane_at_right_angles_to": "c", "direction_is_clear_of_the_k_point_error": true, "field_that_turns_it_out_of_the_plane_T": 1.4, "spin_magnetisation_T": 0.31, "orbital_moments_μB": {"spins along c": {"Fe": 0.06, "Pd1": 0.028, "Pd2": 0.005, "Pd3": 0.009, "Pd4": 0.026}, "spins along a": {"Fe": 0.059, "Pd1": 0.026, "Pd2": 0.005, "Pd3": 0.011, "Pd4": 0.025}}}, "structure": {"cell": {"a": 3.912, "c": 11.696}, "sites": [["Mg", "2g", 0, 0, 0.3317], ["Fe", "1a", 0, 0, 0], ["Pd", "1c", 0.5, 0.5, 0], ["Pd", "2e", 0, 0.5, 0.5], ["Pd", "2h", 0.5, 0.5, 0.3293], ["Pd", "4i", 0, 0.5, 0.1595]], "relaxed_in": "r²SCAN", "starting_structure": "a calculated one from the Alexandria database"}, "ground_state": {"method": "r²SCAN", "program": "dft", "energy_above_hull_meV_per_atom": 11, "magnetic_order": "ferromagnetic", "kind_of_order_is_decided_in_this_method": false}, "notes_on_the_results": {"notes": ["Spin–orbit coupling is added to the collinear state by second variation. In r²SCAN the spin moments within atomic spheres are Fe 3.53, Pd1 0.29, Pd2 0.06, Pd3 0.10, Pd4 0.24 μB.", "The spins lie in the plane at right angles to c. Along c they cost 0.194 meV per magnetic atom more, so K = −0.173 MJ/m³, to within about 0.045 from the k-points and how they are summed.", "In meV per magnetic atom, the energy along a less that along c is made of −0.121 from spin–orbit coupling in second variation with smearing, −0.009 from removing the smearing and −0.063 from the dipolar fields between the atoms (without a sample's shape). Half the change in each element's spin–orbit energy is Mg +0.000, Fe −0.013, Pd −0.095. That splits what two elements cause together equally between them, and would add up to the first part if second order were exact.", "Orbital moments are means over a site's atoms, projected on orthogonalised (Löwdin) atomic orbitals, in second variation, and positive where parallel to the atom's spin.", "As a magnet it has no easy axis, and so no magnetic hardness.", "The dipolar part is summed over the spin density of the run without spin–orbit coupling. It leaves out each atom's field on itself, taking an atom to be all the points that lie nearest to it.", "In its projected form, r²SCAN sees the spin density only along the direction that is being tested, so a tilt of the spins away from that direction has no exchange field.", "The finest k-mesh has 1,600 points. The directions' energies are summed on it by tetrahedra, which have no smearing but converge more slowly with the k-mesh. The density, the spin and orbital moments and the elements' shares have a Gaussian smearing of 0.1 eV. The PAW data and the cutoff, of 561 eV, are the defaults of the DFT code.", "The remaining notes are on the crystal's structure and ground state.", "The magnetic order is undecided, since the lowest states are too close to rank with confidence."]}, "run_times": {"this_property": ["r²SCAN single point (12 atoms, 200 k-points, spin-polarised): 33 s on 4 vCPUs (Intel Xeon).", "NumPy and SciPy, dipolar sum over the spin density: 10 s on 4 vCPUs (Intel Xeon).", "r²SCAN single point with force-theorem magnetic anisotropy, continued from the converged state (12 atoms, 200 k-points, 1,600-point k-mesh for the non-self-consistent bands, spin-polarised): 4.3 min on 4 vCPUs (Intel Xeon).", "Together these used 20 vCPU-minutes."]}}